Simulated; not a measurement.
{"formula": "Mo3Ge", "space_group": "Pm-3n", "property": "surface energy and work function", "of": {"face": "(2 1 1)", "termination": "Mo, with MoGe at 0.50 Å beneath it as cut"}, "method": {"name": "r²SCAN on a slab", "program": "dft", "known_error": "In our r²SCAN tests, work functions were 0.2 eV too low on average and up to 0.7 (37 faces of 16 crystals), and five elements' mean surface energies within 21% of measurement; compounds' are untested."}, "notes": ["The surface stress is rough: in our test on one face of a metal, it went from 0.8 to 1.9 N/m with the mesh and the thickness.", "The cut breaks 33.5 Mo–Mo (2.47 to 3.02 Å) and 26.8 Mo–Ge (2.76 Å) bonds per nm², for the two new faces together.", "The slab is bare and stoichiometric. A learned potential (PET-OMat) chose its cut and starting positions, from which r²SCAN relaxed it. A reconstruction may have been missed, and no other thickness was tried."], "structure": {"cell": {"a": 4.934}, "sites": [["Mo", "6c", 0.25, 0, 0.5], ["Ge", "2a", 0, 0, 0]], "relaxed_in": "r²SCAN", "starting_structure": "a calculated one from the Materials Project", "slab": {"atoms": 48, "thickness_A": 12.1, "surface_cell": {"a": 6.98, "b": 8.55, "gamma": 90.0}}}, "values": {"surface_energy_J_per_m2": 2.55, "work_function_eV": 4.24, "tensile_surface_stress_averaged_over_directions_N_per_m": 3.5, "outer_atoms_move_out_from_slab_middle_A": {"Mo": -0.24}}, "ground_state": {"method": "r²SCAN", "program": "dft", "energy_above_hull_meV_per_atom": 0, "magnetic_order": "none"}, "run_times": {"this_property": ["The learned potential PET-OMat, screening and relaxations of candidate slabs, 3 runs (at most 112 atoms): from 31 s (1 face) to 2.4 min (8 faces) on 16 vCPUs (AMD EPYC), summing to 3.9 min.", "r²SCAN relaxation in a fixed cell, 5 runs (cell with vacuum): from 1.9 min (24 atoms, 64 k-points, 5 steps) to 7.8 min (48 atoms, 30 k-points, 5 steps) on 16 vCPUs, summing to 20 min.", "r²SCAN single point (48 atoms, 56 k-points, cell with vacuum): 9 s on one H100 GPU.", "r²SCAN single point, 4 runs: from 30 s (8 atoms, 1,694 k-points) to 6.9 min (8 atoms, 1,848 k-points) on 4 vCPUs, summing to 10 min.", "r²SCAN single point, 4 runs (cell with vacuum): from 36 s (24 atoms, 88 k-points) to 85 s (48 atoms, 64 k-points) on 16 vCPUs (AMD EPYC), summing to 3.3 min.", "Together these used 7.8 vCPU-hours and 9 s of an H100.", "These runs were for 5 cuts of its faces together."]}}